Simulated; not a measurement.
{"formula": "Pu2BrCl4", "space_group": "R-3m", "property": "plasma frequency and Fermi velocity", "method": {"name": "r²SCAN+U (U = 1 eV on Pu)", "program": "The DFT code and BoltzTraP2 26.3.1", "known_error": "In our tests on 28 metals, its plasma frequencies missed the measured ones by 13% in the median and were mostly too high, most of all in the magnets Fe and FeSn, at 1.7 and 2.6 times the measured."}, "notes": ["BoltzTraP2 interpolated the bands from 319 irreducible k-points. The sums over the Fermi surface are at 300 K, without spin–orbit coupling. The plasma frequency is Drude's, unscreened. All electrons are taken to have one mean free path λ, which isn't calculated. Correlations that make electrons heavier are left out.", "In reality an actinide's 5f bands are much changed by spin–orbit coupling and by correlation, which are left out, so these figures are only a rough guide wherever those bands reach the Fermi level.", "These figures depend on the U, and this method can leave a real Mott insulator metallic.", "These are the figures of the magnetic order that is given, and can change much with that order.", "The remaining notes are on the crystal's structure and ground state.", "In our tests, r²SCAN+U put plutonium's dihalides, Pu₂Cl₅ and Pu₂Br₅ 40 to 110 meV per atom below mixtures of the metal and the trihalide. That is doubtful, since a study of the phase diagram of Pu and PuCl₃ found no lower chloride (Los Alamos report LADC-5728).", "The ground state's moments on plutonium are the spins alone, without the orbital moments that spin–orbit coupling brings. The real moments on plutonium, and their order, may be quite different, and in many such metals they vanish.", "r²SCAN+U can choose the wrong magnetic order, or give one to a crystal that really has none."], "caution": "The crystal's structure or ground state is in some doubt; see the notes after the results.", "structure": {"cell": {"a": 4.936, "c": 29.543}, "sites": [["Pu", "6c", 0, 0, 0.0985], ["Br", "3a", 0, 0, 0], ["Cl", "6c", 0, 0, 0.1984], ["Cl", "6c", 0, 0, 0.4127]], "relaxed_in": "r²SCAN+U (U = 1 eV on Pu)", "starting_structure": "a calculated one from the Alexandria database"}, "values": {"plasma_frequency_eV": 0.44, "rms_fermi_velocity_1e5_m_per_s": 0.4, "resistivity_times_mean_free_path_1e-16_ohm_m2": 107, "lowest_plasma_frequency_eV": 0.33, "highest_plasma_frequency_eV": 0.61, "resistivity_times_mean_free_path_along_best_axis_1e-16_ohm_m2": 56.9, "resistivity_times_mean_free_path_along_worst_axis_1e-16_ohm_m2": 193, "spin_polarisation_of_current_percent": 100}, "ground_state": {"method": "r²SCAN+U", "program": "dft", "energy_above_hull_meV_per_atom": 51, "magnetic_order": "ferromagnetic", "kind_of_order_is_decided_in_this_method": false}, "notes_on_the_results": {"notes": ["The plasma frequency is 0.33 eV in the ab plane and 0.61 along c, with a root mean square of 0.44.", "The resistivity times λ is 193 × 10⁻¹⁶ Ω m² in the ab plane and 56.9 along c, with a harmonic mean of 107.", "The mean plasma frequency is 0.44 eV for the majority spin and 0.00 eV for the minority spin, which add in squares. In these sums the two spins have 1.40 and 0.00 states per eV and atom. With one relaxation time, the current's spin polarisation is 100%, in favour of the majority spin.", "The remaining notes are on the crystal's structure and ground state.", "The magnetic order is undecided, since the lowest states are too close to rank with confidence.", "The crystal comes out as a metal with its U, which suits insulators: a U favours moments, and an order of charges or orbitals that would open a gap can be missed."]}, "run_times": {"this_property": ["r²SCAN+U single point with band energies, 5 runs (7 atoms, 400 k-points, spin-polarised): from 32 s (bands at 49 k-points) to 54 s (bands at 320 k-points) on 16 vCPUs (Intel Xeon), summing to 3.5 min.", "BoltzTraP2, band interpolation and Boltzmann transport, 3 runs (7 atoms, 2 bands): from 2 s (49 irreducible k-points) to 2 s (319 irreducible k-points) on 4 vCPUs (AMD EPYC), summing to 6 s.", "Together these used 56 vCPU-minutes."]}}